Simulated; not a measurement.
{"formula": "ScAl3", "space_group": "Pm-3m", "property": "relaxed structure and ground state", "method": {"name": "PBE", "program": "dft", "in_general": "The crystal is relaxed with density functional theory in a plane-wave PAW code, using PBE, a GGA functional, with spin. DFT starts from a learned potential's guess (PET-MAD or PET-OMat) where that lies near the starting structure, and from the starting structure too where the guess goes far. A few collinear magnetic orders are tried wherever a moment survives, and the relaxation keeps the starting symmetry unless such an order lowers it. All this is at 0 K, for perfectly ordered crystals, without zero-point energy, spin–orbit coupling, a Hubbard U or long-range dispersion forces."}, "values": {"volume_Å3_per_atom": 17.3, "density_g_per_cm3": 3.02, "formation_energy_eV_per_atom": -0.455, "band_gap_eV": 0.0, "magnetic_order": "none"}, "structure": {"cell": {"a": 4.106}, "sites": [["Sc", "1a", 0, 0, 0], ["Al", "3c", 0, 0.5, 0.5]], "relaxed_in": "PBE", "starting_structure": "a calculated one from the Materials Project", "before_relaxation": {"space_group": "Pm-3m", "cell": {"a": 4.088}, "sites": [["Sc", "1a", 0, 0, 0], ["Al", "3c", 0, 0.5, 0.5]]}}, "notes_on_the_results": {"notes": ["Relaxed ScAl₃: space group Pm-3m, 4 atoms in the primitive cell, 17.30 Å³ per atom, 3.02 g/cm³", "Neighbours: Sc has 12 Al at 2.90 Å [cuboctahedron]. Al has 4 Sc at 2.90 Å and 8 Al at 2.90 Å [cuboctahedron].", "Formation energy: −0.455 eV per atom, from hcp Sc (space group P6_3/mmc) and fcc Al (space group Fm-3m).", "Magnetism: no moments survive from a start with parallel spins.", "Band gap (PBE): none, so it is a metal. The density of states at the Fermi level, averaged over about 0.1 eV, is 0.33 per eV per atom."]}, "run_times": {"this_calculation": ["PBE single point, 3 runs (4 atoms): from 1 s (500 k-points, light settings) to 2 s (500 k-points, spin-polarised, light settings) on 4 vCPUs (Intel Xeon), summing to 5 s.", "PBE relaxation, 2 runs (4 atoms, 4 steps): 3 s (9×9×9 k-mesh) and 8 s (3,456 k-points) on 4 vCPUs (Intel Xeon).", "PBE single point with band energies (4 atoms, 686 k-points, bands at 140 k-points): 2 s on 4 vCPUs (Intel Xeon).", "Together these used 72 vCPU-seconds."]}}